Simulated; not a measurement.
{"step": "SiI2N(CH3)2* → SiIN(CH3)2* + I*", "face": "hexagonal MoSi₂(10-11)", "about": "Part of a network of reactions for the thermal atomic layer deposition of MoSi2 on itself. The slab was cut from the crystal at rev-vdW-DF2's lattice (a = 4.612, c = 6.600 Å), and is 6.8 Å thick, with its lowest 45% of atoms held and Si outermost. In rev-vdW-DF2 it had the lowest surface energy, by only 0.7%, of 24 endings of 6 low-index faces that aren't polar, each in its smallest cell, at chemical potentials midway between those of the film's equilibria with its two neighbouring solids. In rev-vdW-DF2's tests of this slab with Cl, CO and an adatom, a finer k-mesh than the energies' moved an energy of adsorption by up to 0.02 eV (1.5%), a wider cell (where the site was the same) by 0.02 eV (1.3%), and more held layers by 0.03 eV (2.0%), where the percentages are of those energies' mean size. The solid MoSi2 of a cycle's reactions is the usual form, against which this one's static energy is +0.028 eV an atom in rev-vdW-DF2. The film is taken to be this form of the crystal, though it may grow in another, or be amorphous.", "method": "Plane-wave PAW DFT in our DFT code. rev-vdW-DF2 made the structures and vibrations, from starts that learned potentials proposed, and r²SCAN+rVV10, optB88-vdW and RPBE are single points on those structures. optB88-vdW is close kin to rev-vdW-DF2, so their agreement shows little, and RPBE has no dispersion, so it binds large fragments too weakly. A star marks what is adsorbed. Each fragment is alone in its cell on a clean face, where a film that grows is crowded and rough. Energies are electronic, with no zero-point energy unless they say so. The slab is Mo18Si42, with its lowest 27 atoms held, in a cell of 1.07 nm² by 25 Å, with a dipole correction. Its k-mesh is 2×2 shifted for structures and 3×3 for energies, which are extrapolated from a Gaussian smearing of 0.2 eV. Each energy had a search for lower electronic states. rev-vdW-DF2's also tested for a magnet, and the other methods have spin only where it found one. Wavenumbers are with the slab held still, so by the reduced mass the stretch of a bond to one of its atoms is too low, by up to about half where that atom is much the lighter. Reactants and products are each at their lowest found, and apart, from runs that aren't among those timed here. Atoms count as bonded within 1.22 times the sum of their covalent radii plus 0.1 Å, and hollows of different stacking aren't told apart.", "search": "The learned potential PET-MAD began 18 scans and 40 guesses with the bonds half made, and refined the lowest, which it also tried at 24 other places. Another learned potential climbed from 32 copies of the lowest tops. DFT tried 1 of the lowest paths, and a lower one may exist. Moves between sites and conformers are taken to be faster than the step. One calculator jumped between all these structures, which is the likely cause of any warning on its trajectory's energy.", "known_errors": ["Against 15 barriers of small molecules on Ru, Rh, Ir and NiAl, derived from measurements (three are those of functionals that match molecular beams, one of them RPBE), the mean absolute error was 0.41 eV (46% of the mean size) in rev-vdW-DF2, 0.50 (55%) in r²SCAN+rVV10, 0.35 (39%) in optB88-vdW and 0.16 (18%) in RPBE. On average rev-vdW-DF2 put the 7 from the gas 0.56 eV (77%) too low, the 5 splittings on the surface 0.29 eV (31%) too low and the 3 recombinations 0.28 eV (22%) too high. In rev-vdW-DF2, 29 differences between them of over 0.2 eV (0.87 on average) were 58% off, and 86% had the right sign. So rev-vdW-DF2 missed our pass mark (0.2 eV and 25%, with differences under 50% off and 85% right in sign). RPBE met it. Trends between faces are barely tested. No measured case had a halogen, a precursor or a large ligand, or was on Mo or a silicide.", "A random 162 steps were searched again on PET-MAD alone, about three times as hard and from another seed. In rev-vdW-DF2 its top was over 0.1 eV lower (about 14% of a typical barrier) in 24, and that much higher in 11. Only 10 of the lower ones were converged saddles that lead to the products, and those were at most 0.5 eV lower.", "As a test of the program alone, VASP made r²SCAN+rVV10 single points on the same structures for 1099 steps of smaller fragments without spin. Its barriers differed from our DFT code's by a mean 0.004 eV (0.6% of their mean size), and by at most 0.03."], "outcome": "The top is a saddle that was converged on DFT's forces, with a negative curvature along its mode. DFT relaxations from its two sides gave the structures before and after it. Those could stop at 0.05 eV/Å, so either may be a shelf and no true minimum.", "top_above_the_reactants_eV": {"rev-vdW-DF2": 0.02, "r²SCAN+rVV10": 0.03, "optB88-vdW": 0.02, "RPBE": 0.03, "range": "0.01 eV, of values near zero (0.01 eV without RPBE)"}, "reaction_energy_eV": {"rev-vdW-DF2": -0.94, "r²SCAN+rVV10": -1.05, "optB88-vdW": -0.84, "RPBE": -0.82, "range": "0.23 eV, 25% of their mean size (0.21 eV without RPBE)", "signs": "agree"}, "rates": {"about": "By transition-state theory, at kT/h over the highest in free energy of the top and the two sides, with no tunnelling, diffusion or count of equivalent paths. Where two fragments meet, a constant is per site, and is to be multiplied by both coverages. The adsorbate's atoms vibrate harmonically on a rigid slab, with imaginary modes and those under 50 cm⁻¹ raised to that, which understates the entropy of what is loosely bound.", "°C": [200, 300, 400], "forward": {"rev-vdW-DF2_zero_point_change_to_the_top_eV": -0.01, "rev-vdW-DF2_prefactor_over_the_top_at_300_°C_per_s": "3.1e+12", "log10_rate_constant_per_s": {"rev-vdW-DF2": [12.3, 12.4, 12.4], "r²SCAN+rVV10": [12.3, 12.3, 12.3], "optB88-vdW": [12.4, 12.4, 12.4], "RPBE": [12.3, 12.3, 12.4], "range": [0.1, 0.1, 0.1], "range_without_RPBE": [0.1, 0.1, 0.1]}}, "backward": {"rev-vdW-DF2_zero_point_change_to_the_top_eV": -0.01, "rev-vdW-DF2_prefactor_over_the_top_at_300_°C_per_s": "5.1e+12", "log10_rate_constant_per_s": {"rev-vdW-DF2": [2.5, 4.3, 5.6], "r²SCAN+rVV10": [1.3, 3.3, 4.7], "optB88-vdW": [3.6, 5.2, 6.3], "RPBE": [3.8, 5.3, 6.5], "range": [2.5, 2.0, 1.8], "range_without_RPBE": [2.3, 1.9, 1.6]}}}, "in_rev-vdW-DF2": {"apart": {"SiI2N(CH3)2*": "N to 1 Si; Si to 1 Mo and 1 Si; I to 1 Si", "SiIN(CH3)2*": "N to 1 Si; Si to 2 Mo and 3 Si", "I*": "I to 1 Mo and 1 Si"}, "along_the_path": {"before": {"eV_against_the_top_on_the_structures_mesh": -0.02, "parting_Si10–I12_Å": 2.72, "bonded": "N to 1 Si; Si to 1 Mo and 1 Si; I to 1 Si"}, "top": {"eV_against_the_top_on_the_structures_mesh": 0.0, "parting_Si10–I12_Å": 3.07, "bonded": "N to 1 Si; Si to 1 Mo and 1 Si; I to 1 Si"}, "after": {"eV_against_the_top_on_the_structures_mesh": -0.42, "parting_Si10–I12_Å": 4.84, "bonded": "N to 1 Si; Si to 1 Mo and 2 Si; I to 1 Si"}}, "at_the_top": {"bonds_to_the_slab_Å": {"N5–Si(s)": [2.06], "Si10–Mo(s)": [2.42], "Si10–Si(s)": [2.72], "I12–Si(s)": [2.77]}, "own_bonds_Å": {"C1–N5": 1.49, "N5–C6": 1.49, "N5–Si10": 1.92, "Si10–I11": 2.5, "Si10–I12": 3.07}, "bader_charge_e": -0.52, "bader_charges_e": {"C1": 0.25, "N5": -1.45, "C6": 0.27, "Si10": 1.03, "I11": -0.45, "I12": -0.36}, "work_function_eV": {"clean": 5.07, "with_it": 4.49}, "d_band_centre_of_the_bonded_atoms_when_clean_eV": -0.1, "largest_move_of_a_slab_atom_Å": 0.24, "wavenumbers_cm-1": "48i 34 38 50 74 91 107 163 172 191 207 223 302 324 378 408 475 540 864 977 1063 1079 1132 1184 1377 1407 1409 1420 1436 1443 2924 2929 2995 3004 3022 3055", "structure_Å": "C1 0.00 0.00 2.11; H2 -0.35 0.20 3.13; H3 1.09 -0.17 2.10; H4 -0.22 0.87 1.48; N5 -0.66 -1.23 1.58; C6 -0.20 -2.32 2.49; H7 0.90 -2.34 2.50; H8 -0.58 -3.29 2.18; H9 -0.57 -2.10 3.51; Si10 -2.55 -1.11 1.22; I11 -3.45 -0.15 3.35; I12 -3.26 -3.95 2.11; Si(s) -0.43 -1.46 -0.45; Mo(s) -2.95 -0.71 -1.13; Si(s) -3.63 -4.73 -0.52"}}, "notes_on_the_results": {"doubts": ["I* moves an atom of the slab by 0.85 Å, so it doesn't simply lie on the face as that was cut."]}, "run_times": ["a search for a fragment's poses with the learned potential PET-MAD (72 atoms): 805 s on 16 vCPUs (Intel Xeon).", "a search for a step's saddles with the learned potential PET-MAD (72 atoms): 626 s on 16 vCPUs (AMD EPYC).", "rev-vdW-DF2 search for a saddle and its ends in our DFT code, with the learned potential PET-MAD choosing the steps (72 atoms): 709 s on 16 vCPUs (Intel Xeon).", "rev-vdW-DF2 relaxation of a slab in our DFT code (60 atoms): 35 s on 16 vCPUs (Intel Xeon).", "rev-vdW-DF2 single point on a slab in our DFT code, with a search for lower electronic states, 3 runs (60 to 72 atoms): 21 to 342 s each on 16 vCPUs (AMD EPYC, Intel Xeon).", "r²SCAN+rVV10 single point on a slab in our DFT code, with a search for lower electronic states, 2 runs (60 to 72 atoms): 66 to 94 s each on 16 vCPUs (AMD EPYC, Intel Xeon).", "optB88-vdW single point on a slab in our DFT code, with a search for lower electronic states, 2 runs (60 to 72 atoms): 38 to 42 s each on 16 vCPUs (AMD EPYC, Intel Xeon).", "RPBE single point on a slab in our DFT code, with a search for lower electronic states, 2 runs (60 to 72 atoms): 22 to 33 s each on 16 vCPUs (AMD EPYC, Intel Xeon).", "searches for saddles and their ends with a learned potential, and not DFT (72 atoms): 12 s on one shared H100.", "rev-vdW-DF2 force constants of an adsorbate by finite differences in our DFT code, 2 runs (72 atoms): 657 to 742 s each on 16 vCPUs (Intel Xeon)."]}